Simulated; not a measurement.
{"formula": "CdZnSe2", "space_group": "P3m1", "property": "Pockels effect", "method": {"name": "r²SCAN perturbation theory for χ⁽²⁾, the Raman tensors and the Born charges, and r²SCAN+rVV10 finite displacements for the vibrations at Γ, in a clamped cell at 0 K and at low optical frequency", "program": "The DFT code, with our own scripts for combining those by Veithen, Gonze and Ghosez's formula", "known_error": "In our tests on three crystals whose gaps in r²SCAN are under 1.5 eV, CdSe's r was 0.9 times the measured one, GaAs's 1.4 times, and CuCl's had the wrong sign."}, "notes": ["r is in Voigt's notation, with x along a and z along c. Symmetry gives the entries that aren't listed, and all change sign in the inverted crystal.", "Each largest value is over all polarisations of the light and directions of the field. The field's sense, which isn't given, is the one that makes r positive, and its parts' signs follow that.", "A field E changes the refractive index n by −n³rE/2.", "The remaining notes are on the crystal's structure and ground state.", "The gap in r²SCAN+rVV10 is typically 20 to 30% too narrow, by our tests."], "structure": {"cell": {"a": 4.13, "c": 6.857}, "sites": [["Cd", "1a", 0, 0, 0], ["Zn", "1b", "1/3", "2/3", 0.492], ["Se", "1a", 0, 0, 0.3836], ["Se", "1b", "1/3", "2/3", 0.8476]], "relaxed_in": "r²SCAN+rVV10", "starting_structure": "a calculated one from the Open Quantum Materials Database"}, "values": {"largest_r_pm_per_V": 3.9, "largest_n3r_pm_per_V": 65.5, "largest_n3r_over_the_permittivity_along_the_field_pm_per_V": 6.75, "of_the_largest_r": {"light_polarised": "along c", "field": "along c", "electrons_part_pm_per_V": 3.44, "ions_part_pm_per_V": 0.46, "clamped_permittivity_along_the_field": 9.7, "vibrations_that_give_most": [{"frequency_cm-1": 213, "part_pm_per_V": 0.37, "kinetic_energy": "63% on Se and 37% on Zn"}, {"frequency_cm-1": 151, "part_pm_per_V": 0.28, "kinetic_energy": "46% on Cd, 31% on Zn and 23% on Se"}, {"frequency_cm-1": 186, "part_pm_per_V": -0.2, "kinetic_energy": "67% on Se, 20% on Cd and 13% on Zn"}]}, "r_pm_per_V": {"r33": -3.9, "r51": 1.16, "r13": 0.96, "r22": -0.05}, "electrons_parts_pm_per_V": {"r33": -3.44, "r51": 0.77, "r13": 0.79, "r22": 0.12}, "ions_parts_pm_per_V": {"r33": -0.46, "r51": 0.39, "r13": 0.17, "r22": -0.16}, "refractive_indices_for_light_polarised": {"across c": 2.516, "along c": 2.56}}, "ground_state": {"method": "r²SCAN+rVV10", "program": "dft", "energy_above_hull_meV_per_atom": 29, "magnetic_order": "none"}, "notes_on_the_results": {"notes": ["The electrons' response keeps r²SCAN's own gap, which is about 1.3 eV on its k-mesh, though a mesh can miss the band edges. The cell is clamped, as above its acoustic resonances, so the part that a piezoelectric strain adds is left out.", "The product n³r is largest for about the same light and field as r.", "The ratio of n³r to the clamped permittivity along the field is largest for about the same light and field as r.", "The remaining notes are on the crystal's structure and ground state.", "Another structure of this formula, one built by analogy in space group I-42d, lies 25 meV per atom below the crystal."]}, "run_times": {"this_property": ["r²SCAN DFPT Raman tensors and χ⁽²⁾ with their ground state (4 atoms, 144 k-points, 847-point k-mesh for the density and further k-points of its own for the field's response): 3.3 min on 16 vCPUs (AMD EPYC).", "r²SCAN+rVV10 finite-difference Γ-point phonons with their ground state (4 atoms, 288 k-points): 17 s on 16 vCPUs (AMD EPYC).", "r²SCAN DFPT permittivity and Born charges with their ground state (4 atoms, 288 k-points, 1,125-point k-mesh for the density and further k-points of its own for the field's response): 1.7 min on 4 vCPUs (AMD EPYC).", "Together these used 64 vCPU-minutes."]}}